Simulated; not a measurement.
{"formula": "Pd5Pt5In2", "space_group": "C2/m", "property": "relaxed structure and formation energy", "method": {"name": "r²SCAN", "program": "dft", "known_error": "On alloys and other crystals with few anions or none in our tests, it missed measured formation enthalpies by 0.05 eV per atom and volumes by 1.5% on average. Its competing phases and elements may have used any of our builds. Put on one zero, their energies agreed within 0.13 meV per atom in nine of ten, but about one magnetic run in fifty ended in another state."}, "notes": ["A learned potential took the relaxation's first steps, and DFT finished it. No distortion of lower symmetry was looked for, except any that an order of spins or orbitals brings, so the crystal may be unstable against one.", "The values with spin–orbit coupling rest on a further run, with no atom moved. All the others leave it out.", "The hull is built from a list of measured and predicted phases of these elements, in the same method. Most of those were relaxed by a learned potential and then loosely by DFT, which in a few left the potential's cell as it was.", "In our tests the cohesive energies of 22 transition metals missed by 0.4 eV per atom on average, and a compound carries its elements' errors in proportion.", "The states at the Fermi level are averaged over about 0.1 eV.", "A label such as Pd1 counts that element's sites, in the structure's order.", "The formation energy is relative to fcc Pd (ferromagnetic in r²SCAN, unlike the real metal; the moments lower that metal by about 10 meV per Pd atom), fcc Pt and tetragonal In.", "Our list of phases has no other structure of this formula, so none was compared."], "values": {"formation_energy_eV_per_atom": -0.323, "energy_above_hull_meV_per_atom": 21, "cohesive_energy_eV_per_atom": 4.8, "band_gap_eV": 0.0, "states_at_fermi_level_per_eV_per_atom": 0.84, "unenhanced_sommerfeld_coefficient_mJ_per_K2_per_mol_of_atoms": 1.98, "density_g_per_cm3": 15.3, "volume_Å3_per_atom": 15.72, "magnetic_order": "none", "formation_energy_with_spin_orbit_eV_per_atom": -0.314, "band_gap_with_spin_orbit_eV": 0.0, "states_at_fermi_level_with_spin_orbit_per_eV_per_atom": 0.82, "dimensions_of_bonding": 3, "is_polar": false, "nearest_neighbours_Å": {"Pd–Pt": 2.78, "Pt–Pt": 2.79, "Pd–In": 2.8}, "neighbours": {"Pd1": "4 In at 2.81 Å, 6 Pt (2 at 2.81 and 4 at 2.84 Å) and 2 Pd at 2.84 Å [cuboctahedron]", "Pd2": "7 Pt (1 at 2.78 and 6 at 2.80 Å), 3 Pd (1 at 2.80, 1 at 2.81 and 1 at 2.84 Å) and 2 In at 2.83 Å [cuboctahedron]", "Pd3": "3 In at 2.80 Å, 4 Pd (1 at 2.80, 1 at 2.81 and 2 at 2.83 Å) and 5 Pt (2 at 2.80, 2 at 2.81 and 1 at 2.86 Å) [cuboctahedron]", "Pt1": "2 Pt at 2.79 Å, 8 Pd (4 at 2.80 and 4 at 2.81 Å) and 2 In at 2.83 Å [cuboctahedron]", "Pt2": "4 Pt (2 at 2.79 and 2 at 2.80 Å), 6 Pd (4 at 2.80, 1 at 2.81 and 1 at 2.86 Å) and 2 In at 2.83 Å [cuboctahedron]", "Pt3": "5 Pd (1 at 2.78, 2 at 2.80 and 2 at 2.84 Å), 5 Pt (3 at 2.79 and 2 at 2.80 Å) and 2 In at 2.82 and 2.85 Å [cuboctahedron]", "In": "7 Pd (3 at 2.80, 2 at 2.81 and 2 at 2.83 Å) and 5 Pt (1 at 2.82, 3 at 2.83 and 1 at 2.85 Å) [cuboctahedron]"}, "shortest_distances_of_other_pairs_Å": {"In–In": 3.97}, "lowest_mixture_of_other_formulas": [{"formula": "Pd2Pt3In", "space_group": "Fddd", "share_of_atoms": 0.8, "formation_energy_eV_per_atom": -0.342, "structure_is_by_analogy": true}, {"formula": "Pd4In", "space_group": "I4/m", "share_of_atoms": 0.167, "formation_energy_eV_per_atom": -0.414, "structure_is_from": "our own calculations"}, {"formula": "PdPt", "space_group": "R-3m", "share_of_atoms": 0.033, "formation_energy_eV_per_atom": -0.04, "structure_is_from": "the Materials Project"}], "energy_above_that_mixture_meV_per_atom": 21}, "structure": {"cell": {"a": 12.012, "b": 3.968, "c": 8.904, "beta": 117.27}, "sites": [["Pd", "2a", 0, 0, 0], ["Pd", "4i", 0.0842, 0, 0.749], ["Pd", "4i", 0.1663, 0, 0.5012], ["Pt", "2d", 0, 0.5, 0.5], ["Pt", "4i", 0.2511, 0, 0.2491], ["Pt", "4i", 0.3316, 0, 0.0005], ["In", "4i", 0.4162, 0, 0.7493]], "relaxed_in": "r²SCAN", "before_relaxation": {"source": "a calculated one from the Alexandria database", "space_group": "C2/m", "cell": {"a": 12.134, "b": 4.009, "c": 8.967, "beta": 117.36}, "sites": [["Pd", "2a", 0, 0, 0], ["Pd", "4i", 0.0844, 0, 0.7491], ["Pd", "4i", 0.166, 0, 0.501], ["Pt", "2d", 0, 0.5, 0.5], ["Pt", "4i", 0.2514, 0, 0.2492], ["Pt", "4i", 0.3311, 0, 0.0001], ["In", "4i", 0.4164, 0, 0.7496]]}}, "notes_on_the_results": {"notes": ["The relaxed crystal is itself among the listed phases, one from Alexandria.", "No lower state came from starting with parallel or opposed spins."]}, "run_times": {"relaxation_and_ground_state": ["The learned potential PET-MAD, first guess at the structure, which DFT may not use (12 atoms): 12 s on 4 vCPUs (Intel Xeon).", "r²SCAN single point, 17 runs (12 atoms): from 14 s (200 k-points, light settings) to 3.5 min (200 k-points, spin-polarised, light settings) on 4 vCPUs, summing to 13 min.", "r²SCAN single point, 3 runs (12 atoms, 200 k-points, spin-polarised, light settings): 12 to 15 s each on 16 vCPUs, summing to 41 s.", "r²SCAN relaxation, 2 runs (12 atoms): 27 s (240 k-points, 5 steps) and 99 s (525 k-points, 4 steps) on 4 vCPUs.", "r²SCAN single point with band energies (12 atoms, 240 k-points, bands at 314 k-points): 61 s on 4 vCPUs (Intel Xeon 6975P-C).", "r²SCAN single point with density of states (12 atoms, 108 k-points, 864-point k-mesh for the density of states): 35 s on 4 vCPUs (Intel Xeon Platinum 8488C).", "r²SCAN+SOC single point with density of states (12 atoms, 108 k-points, 864-point k-mesh for the density of states): 66 s on 16 vCPUs (AMD EPYC).", "Together these used 96 vCPU-minutes."]}}